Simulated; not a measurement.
{"formula": "SrCa2AuN", "space_group": "P4/mmm", "property": "Mössbauer parameters", "of": {"nucleus": "197Au"}, "method": {"name": "r²SCAN", "program": "dft", "known_error": "Those of linear gold(I) were 11 to 38% too small, and those of square-planar gold(III) up to 1.9 mm/s off, most of all where the measured one is near zero."}, "notes": ["Spin–orbit coupling is left out, which can move the gradients at and beside Au. In our tests it moved some heavy elements' by next to nothing, and Bi's in Bi₂Se₃ by over half.", "The line was fitted to shifts from −1.47 to +2.45 mm/s, so one outside that range may be further off."], "values": {"sites": {"Au": {"isomer_shift_mm_per_s": null, "quadrupole_splitting_mm_per_s": -1.49, "Vzz_1e21_V_per_m2": -14.1, "asymmetry": 0, "Vzz_axis": "along c"}}}, "structure": {"cell": {"a": 4.789, "c": 5.22}, "sites": [["Sr", "1a", 0, 0, 0], ["Ca", "2e", 0, 0.5, 0.5], ["Au", "1c", 0.5, 0.5, 0], ["N", "1b", 0, 0, 0.5]], "relaxed_in": "r²SCAN", "starting_structure": "a calculated one from the Alexandria database"}, "ground_state": {"method": "r²SCAN", "program": "dft", "energy_above_hull_meV_per_atom": 95, "magnetic_order": "none"}, "notes_on_the_results": {"notes": ["The parameters are for atoms at rest. Velocities are for the γ ray of 77.3 keV. The splitting has the sign of eQVzz, for the ground level's tabulated quadrupole moment Q of +547 mb (Stone, IAEA, INDC(NDS)-0833, 2021).", "At Au the isomer shift comes out as +5.80 mm/s.", "By Löwdin's projections in the DFT code, Au's d orbitals hold 9.73 electrons, and dxy + dx²−y² − (dxz + dyz)/2 − dz² is −0.01, with z along the axis of Vzz. These counts move charge from anions to cations, so they compare only between sites with like neighbours, and to about 0.03 electron. A positive imbalance makes Vzz more positive, but uneven p orbitals, which aren't counted, often outweigh it.", "The isomer shift is against a source in Pt, from the density at the nucleus by a straight line that is fitted to the measured shifts of 12 sites. It misses those by nearly a fifth of their range, so the shift isn't given as a value.", "The remaining notes are on the crystal's structure and ground state.", "Spin–orbit coupling takes the ground state's density of states at the Fermi level from 0.48 to 0.37 per eV per atom."]}, "run_times": {"this_property": ["r²SCAN single point with electric field gradients (5 atoms, 3,168 k-points): 83 s on 4 vCPUs (Intel Xeon).", "r²SCAN single point with electric field gradients on a coarser k-mesh as a check (5 atoms, 1,536 k-points): 10 s on 4 vCPUs (Intel Xeon).", "r²SCAN single point (5 atoms, 720 k-points): 13 s on 4 vCPUs (Intel Xeon).", "Together these used 7.1 vCPU-minutes."]}}